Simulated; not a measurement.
{"formula": "PdAg6Au", "space_group": "P-6m2", "property": "relaxed structure and formation energy", "method": {"name": "r²SCAN", "program": "dft", "known_error": "On alloys and other crystals with few anions or none in our tests, it missed measured formation enthalpies by 0.05 eV per atom and volumes by 1.5% on average. Its competing phases and elements may have used any of our builds. Put on one zero, their energies agreed within 0.13 meV per atom in nine of ten, but about one magnetic run in fifty ended in another state."}, "notes": ["A learned potential took the relaxation's first steps, and DFT finished it. No distortion of lower symmetry was looked for, except any that an order of spins or orbitals brings, so the crystal may be unstable against one.", "The values with spin–orbit coupling rest on a further run, with no atom moved. All the others leave it out.", "The hull is built from a list of measured and predicted phases of these elements, in the same method. Most of those were relaxed by a learned potential and then loosely by DFT, which in a few left the potential's cell as it was.", "In our tests the cohesive energies of 22 transition metals missed by 0.4 eV per atom on average, and a compound carries its elements' errors in proportion.", "The states at the Fermi level are averaged over about 0.1 eV.", "A label such as Ag1 counts that element's sites, in the structure's order.", "The formation energy is relative to fcc Pd (ferromagnetic in r²SCAN, unlike the real metal; the moments lower that metal by about 10 meV per Pd atom), fcc Ag and fcc Au."], "structure": {"cell": {"a": 5.752, "c": 4.742}, "sites": [["Pd", "1a", 0, 0, 0], ["Ag", "3j", 0.5003, 0.4997, 0], ["Ag", "3k", 0.8349, 0.1651, 0.5], ["Au", "1d", "1/3", "2/3", 0.5]], "relaxed_in": "r²SCAN", "before_relaxation": {"source": "a calculated one from the Alexandria database", "space_group": "P-6m2", "cell": {"a": 5.825, "c": 4.787}, "sites": [["Pd", "1a", 0, 0, 0], ["Ag", "3j", 0.5002, 0.4998, 0], ["Ag", "3k", 0.8351, 0.1649, 0.5], ["Au", "1d", "1/3", "2/3", 0.5]]}}, "values": {"formation_energy_eV_per_atom": -0.056, "energy_above_hull_meV_per_atom": 14, "cohesive_energy_eV_per_atom": 3.15, "band_gap_eV": 0.0, "states_at_fermi_level_per_eV_per_atom": 0.24, "unenhanced_sommerfeld_coefficient_mJ_per_K2_per_mol_of_atoms": 0.55, "density_g_per_cm3": 11.62, "volume_Å3_per_atom": 16.98, "magnetic_order": "none", "formation_energy_with_spin_orbit_eV_per_atom": -0.056, "band_gap_with_spin_orbit_eV": 0.0, "states_at_fermi_level_with_spin_orbit_per_eV_per_atom": 0.24, "dimensions_of_bonding": 3, "is_polar": false, "nearest_neighbours_Å": {"Ag–Ag": 2.85, "Ag–Au": 2.88, "Pd–Ag": 2.88}, "neighbours": {"Pd": "12 Ag (6 at 2.88 and 6 at 2.89 Å) [anticuboctahedron]", "Ag1": "8 Ag (2 at 2.87, 2 at 2.88 and 4 at 2.90 Å), 2 Pd at 2.88 Å and 2 Au at 2.90 Å [anticuboctahedron]", "Ag2": "8 Ag (2 at 2.85 and 6 at 2.90 Å), 2 Au at 2.88 Å and 2 Pd at 2.89 Å [anticuboctahedron]", "Au": "12 Ag (6 at 2.88 and 6 at 2.90 Å) [anticuboctahedron]"}, "lowest_mixture_of_other_formulas": [{"formula": "PdAg9Au2", "space_group": "P4/mmm", "share_of_atoms": 0.75, "formation_energy_eV_per_atom": -0.066, "structure_is_from": "Alexandria"}, {"formula": "PdAg3", "space_group": "P4/mmm", "share_of_atoms": 0.25, "formation_energy_eV_per_atom": -0.075, "structure_is_by_analogy": true}], "energy_above_that_mixture_meV_per_atom": 12}, "notes_on_the_results": {"notes": ["The crystal lies 14 meV per atom above another structure of this formula, one from Alexandria in space group P4/mmm. That structure has a formation energy of −0.070 eV per atom and 16.9 Å³ per atom, and is listed with 8 atoms in its primitive cell. On its own mesh of k-points, that structure's gap is zero in r²SCAN.", "No lower state came from starting with parallel or opposed spins."]}, "run_times": {"relaxation_and_ground_state": ["The learned potential PET-MAD, first guess at the structure, which DFT may not use (8 atoms): 11 s on 4 vCPUs (Intel Xeon).", "r²SCAN single point, 7 runs: from 11 s (8 atoms, 80 k-points, spin-polarised) to 29 s (16 atoms, 144 k-points, spin-polarised, light settings) on 4 vCPUs (AMD EPYC), summing to 2.0 min.", "r²SCAN single point, 2 runs (16 atoms, 144 k-points, spin-polarised, light settings): 20 to 22 s each on 16 vCPUs (AMD EPYC).", "r²SCAN relaxation (8 atoms, 392 k-points, 4 steps): 19 s on 4 vCPUs (AMD EPYC).", "r²SCAN relaxation (8 atoms, 891 k-points, 4 steps): 13 s on 16 vCPUs (AMD EPYC).", "r²SCAN single point with band energies (8 atoms, 441 k-points, bands at 152 k-points): 35 s on 4 vCPUs (AMD EPYC).", "r²SCAN single point with density of states (8 atoms, 150 k-points, 1,200-point k-mesh for the density of states): 15 s on 4 vCPUs (AMD EPYC).", "r²SCAN+SOC single point with density of states (8 atoms, 150 k-points, 1,200-point k-mesh for the density of states): 25 s on 16 vCPUs (Intel Xeon).", "Together these used 35 vCPU-minutes."]}}